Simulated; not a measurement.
{"formula": "ZnGeSe2", "space_group": "P3m1", "property": "electric field gradients and quadrupole couplings", "method": {"name": "r²SCAN+rVV10", "program": "dft", "known_error": "In our tests on 74 crystals, 83 quadrupole couplings of various elements lay typically 10% from the measured ones, and within 25% four times in five, though small ones can be far off."}, "notes": ["The gradients are for atoms at rest. Vzz is the tensor's principal value of largest size. A coupling is the size of eQVzz/h, for the isotope's tabulated quadrupole moment Q (Stone, IAEA, INDC(NDS)-0833, 2021). A site's number counts its element's sites in the structure's order.", "The remaining notes are on the crystal's structure and ground state.", "The gap in r²SCAN+rVV10 is typically 20 to 30% too narrow, by our tests."], "values": {"sites": {"Zn": {"Vzz_1e21_V_per_m2": 1.96, "asymmetry": 0.0, "Vzz_axis": "along c (towards a neighbouring Se)", "isotope": "67Zn", "quadrupole_coupling_size_MHz": 5.77, "highest_NQR_line_MHz": 1.73}, "Ge": {"Vzz_1e21_V_per_m2": -2.64, "asymmetry": 0.0, "isotope": "73Ge", "quadrupole_coupling_size_MHz": 12.5, "highest_NQR_line_MHz": 2.08}, "Se1": {"Vzz_1e21_V_per_m2": -0.195, "asymmetry": 0.0}, "Se2": {"Vzz_1e21_V_per_m2": -4.82, "asymmetry": 0.0}}}, "structure": {"cell": {"a": 3.956, "c": 6.824}, "sites": [["Zn", "1a", 0, 0, 0], ["Ge", "1b", "1/3", "2/3", 0.4452], ["Se", "1a", 0, 0, 0.6378], ["Se", "1c", "2/3", "1/3", 0.1261]], "relaxed_in": "r²SCAN+rVV10", "starting_structure": "a calculated one from the Alexandria database"}, "ground_state": {"method": "r²SCAN+rVV10", "program": "dft", "energy_above_hull_meV_per_atom": 82, "magnetic_order": "none"}, "run_times": {"this_property": ["r²SCAN+rVV10 single point with electric field gradients (4 atoms, 450 k-points): 12 s on 4 vCPUs (AMD EPYC)."]}}